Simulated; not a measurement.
{"formula": "C11H13CrNO5S", "space_group": "P-1", "property": "spin–orbit splittings at the band edges", "method": {"name": "r²SCAN with spin–orbit coupling", "program": "dft", "known_error": "In our tests on 11 semiconductors with no atom heavier than tellurium, r²SCAN's split-off energies were typically 5% under the measured ones (in Carrier and Wei, arXiv:cond-mat/0403409), while its gaps are usually too narrow, and its spin splittings have had only one test against measurement (Sakano et al., arXiv:1205.3005)."}, "notes": ["The bands, and so the gap, were made self-consistent with spin–orbit coupling, with no atom moved.", "The crystal has an inversion, which with time reversal keeps every level twofold, so no band's spins are split.", "Coordinates of k are in the reciprocal axes of the conventional cell.", "The remaining notes are on the crystal's structure and ground state.", "In a crystal of molecules, the gap in r²SCAN+rVV10 was typically 35 to 45% narrower than by G₀W₀ in our tests."], "structure": {"cell": {"a": 6.687, "b": 8.577, "c": 11.922, "alpha": 71.79, "beta": 86.13, "gamma": 82.76}, "sites": [["N", "2i", 0.1728, 0.3311, 0.3301], ["H", "2i", 0.0321, 0.5552, 0.5749], ["H", "2i", 0.0643, 0.4787, 0.7289], ["H", "2i", 0.073, 0.8012, 0.9074], ["H", "2i", 0.1382, 0.5769, 0.3338], ["H", "2i", 0.1514, 0.8335, 0.7568], ["H", "2i", 0.1522, 0.5477, 0.1181], ["H", "2i", 0.1741, 0.2274, 0.4002], ["H", "2i", 0.2129, 0.6364, 0.8649], ["H", "2i", 0.2041, 0.8451, 0.5676], ["H", "2i", 0.2717, 0.7499, 0.4545], ["H", "2i", 0.3615, 0.4479, 0.0579], ["H", "2i", 0.3984, 0.5611, 0.1548], ["H", "2i", 0.4636, 0.7983, 0.5306], ["Cr", "2i", 0.4282, 0.1342, 0.7704], ["C", "2i", 0.0473, 0.4773, 0.3398], ["C", "2i", 0.1912, 0.77, 0.8481], ["C", "2i", 0.2159, 0.1506, 0.6731], ["C", "2i", 0.2764, 0.2165, 0.8795], ["C", "2i", 0.2951, 0.3261, 0.2382], ["C", "2i", 0.3013, 0.479, 0.1362], ["C", "2i", 0.3122, 0.8362, 0.4969], ["C", "2i", 0.3236, 0.876, 0.1603], ["C", "2i", 0.4114, 0.0173, 0.3134], ["C", "2i", 0.4126, 0.1792, 0.2369], ["C", "2i", 0.4585, 0.3439, 0.6814], ["O", "2i", 0.0948, 0.1695, 0.6032], ["O", "2i", 0.1659, 0.8796, 0.1254], ["O", "2i", 0.1836, 0.2779, 0.9435], ["O", "2i", 0.3036, -0.0004, 0.4137], ["O", "2i", 0.4685, 0.483, 0.6293], ["S", "2i", 0.4196, 0.8384, 0.8813]], "relaxed_in": "r²SCAN+rVV10", "starting_structure": "a measured one from the Crystallography Open Database"}, "values": {"r²SCAN_gap_without_the_coupling_eV": 2.29, "r²SCAN_gap_with_the_coupling_eV": 2.29, "valence_top_at": "zone-boundary point k = (0.5, 0.5, 0.5)", "conduction_bottom_at": "zone-boundary point k = (0.5, 0.5, 0.5)", "valence_spin_splitting_meV": 0, "valence_spin_splitting_coefficient_α_eV_Å": 0, "conduction_spin_splitting_meV": 0, "conduction_spin_splitting_coefficient_α_eV_Å": 0}, "ground_state": {"method": "r²SCAN+rVV10", "program": "dft", "energy_above_hull_meV_per_atom": 327, "magnetic_order": "none"}, "notes_on_the_results": {"notes": ["Without the coupling, neither edge is a threefold level that lies clear of the other bands, so no split-off energy is given."]}, "run_times": {"this_property": ["r²SCAN single point, 2 runs (64 atoms): 6 s (18 k-points) and 26 s (72 k-points) on 16 vCPUs (AMD EPYC).", "r²SCAN single point with band energies, 2 runs (64 atoms, 18 k-points): 11 s (bands at 24 k-points) and 32 s (bands at 96 k-points) on 16 vCPUs (AMD EPYC).", "r²SCAN+SOC single point with band energies (64 atoms, 18 k-points, with a search for the band edges over many further k-points): 54 s on 16 vCPUs (Intel Xeon).", "Together these used 34 vCPU-minutes."]}}